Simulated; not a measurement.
{"formula": "C8H10BrN3O2", "space_group": "Cc", "property": "refractive index and optical absorption", "method": {"name": "r²SCAN+rVV10 by independent particles, moved to HSE06's gap, without excitons, local fields, phonons or spin–orbit coupling", "program": "dft", "known_error": "In our tests on three crystals of molecules or rare-gas atoms the refractive index was 6 to 9% too high, partly because their relaxed cells are denser than the measured ones."}, "notes": ["Local fields, which are strong in a molecule or a molecular ion, would lower the index most along its bonds, and can halve the birefringence, though they hardly changed a carbonate's.", "The onsets rest on HSE06's gap, which is too narrow in such crystals, and leave out excitons, which lower a real edge and so take back much of that error, or reverse it. In our two tests, that gap lay 0.3 and 0.4 eV above the measured edge of absorption.", "Coordinates of k are in the reciprocal axes of the conventional cell.", "The remaining notes are on the crystal's structure and ground state.", "In a crystal of molecules, the gap in r²SCAN+rVV10 was typically 35 to 45% narrower than by G₀W₀ in our tests."], "structure": {"cell": {"a": 5.008, "b": 28.739, "c": 6.796, "beta": 110.17}, "sites": [["C", "4a", 0, 0.0145, 0], ["C", "4a", 0.0194, 0.1913, 0.9955], ["C", "4a", 0.1848, 0.1726, 0.8871], ["C", "4a", 0.2417, 0.1255, 0.9016], ["C", "4a", 0.2404, 0.05, 0.0601], ["C", "4a", 0.4114, 0.3382, 0.612], ["C", "4a", 0.4473, 0.2579, 0.4902], ["C", "4a", 0.4807, 0.3847, 0.626], ["H", "4a", 0.109, 0.3065, 0.9818], ["H", "4a", 0.2659, 0.1937, 0.7878], ["H", "4a", 0.3037, 0.0375, 0.5864], ["H", "4a", 0.2812, 0.325, 0.6974], ["H", "4a", 0.3384, 0.2607, 0.9778], ["H", "4a", 0.3696, 0.1093, 0.8203], ["H", "4a", 0.3622, 0.0469, 0.228], ["H", "4a", 0.3875, 0.0429, 0.9775], ["H", "4a", 0.4127, 0.4087, 0.7213], ["H", "4a", 0.449, 0.4445, 0.021], ["O", "4a", 0.2164, 0.2458, 0.5021], ["O", "4a", 0.2476, 0.4746, 0.4296], ["N", "4a", 0.0936, 0.0294, 0.5351], ["N", "4a", 0.144, 0.2716, 0.9751], ["N", "4a", 0.1446, 0.0981, 0.0224], ["Br", "4a", 0.1025, 0.3878, 0.0173]], "relaxed_in": "r²SCAN+rVV10", "starting_structure": "a measured one from the Crystallography Open Database"}, "values": {"refractive_index_at_long_wavelengths": 1.79, "electronic_permittivity": 3.22, "refractive_index_at_589_nm": 1.85, "refractive_index_at_589_nm_by_polarisation": {"at 41° from c": 1.69, "at 21° from a": 1.9, "along b": 1.95}, "birefringence_at_long_wavelengths": 0.242, "birefringence_at_589_nm": 0.26, "abbe_number": 17, "onset_of_direct_absorption_at_1_per_μm_eV": 3.18, "onset_above_band_gap_eV": 0.05, "onset_of_direct_absorption_at_10_per_μm_eV": 3.52, "direct_absorption_at_589_nm_per_μm": 0, "efficiency_of_an_ideal_solar_cell_0.5_μm_thick_by_direct_absorption_percent": 2.8}, "ground_state": {"method": "r²SCAN+rVV10", "program": "dft", "energy_above_hull_meV_per_atom": 182, "magnetic_order": "none"}, "notes_on_the_results": {"notes": ["Every transition is moved up by 0.78 eV, which makes the least direct gap 3.17 eV, as in HSE06. The band gap in HSE06 is 3.13 eV, and without phonons nothing is absorbed between the two.", "The transition across r²SCAN+rVV10's least direct gap, at a point near k = (0.49, 0.05, −0.06), is weak: its Kane energy 2|p|²/m is 0.02 eV, as a mean over polarisations. The first transition at that point whose mean Kane energy is 1 eV or more lies 1.86 eV higher.", "Some polarisation reaches 1 per μm at 3.17 eV, and at 3.43 eV all of them do, a spread of 0.26 eV. The first polarisation lies at 15° from c and the last nearly perpendicular to the bc plane, 70° apart.", "Up to 10 eV, the mean ε₂, smoothed by 0.1 eV, has 6 peaks, of which the lowest in energy and the most prominent are 0.97 at 3.6 eV, 3.4 at 5.9 eV, 2.4 at 6.6 eV and 3.7 at 7.2 eV.", "Sunlight (AM1.5G) offers 1.2 mA/cm² above the band gap of 3.13 eV, of which a film 500 nm thick on a mirror, with no reflection at its front, absorbs 1.1. With only the radiative loss of a perfect absorber with that gap, a film's efficiency would be 2.8%."]}, "run_times": {"this_property": ["HSE06 single point with band energies (48 atoms, 30 k-points, bands at 6 k-points): 75 s on 32 vCPUs (Intel Xeon).", "r²SCAN+rVV10 single point with independent-particle optics (48 atoms, 48 k-points, 12-point k-mesh for the optics, 190 bands, k·p interpolation between the k-points): 38 s on 16 vCPUs (AMD EPYC).", "r²SCAN+rVV10 single point with independent-particle optics (48 atoms, 48 k-points, 1 k-point for the optics, 62 empty bands): 35 s on 16 vCPUs (AMD EPYC).", "Together these used 59 vCPU-minutes."]}}